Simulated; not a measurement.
{"formula": "BiAl2Se4", "space_group": "P4/nnc", "property": "relaxed structure and formation energy", "method": {"name": "r²SCAN+rVV10", "program": "dft", "known_error": "On compounds with a large volume per atom in our tests, it missed measured formation enthalpies by 0.06 eV per atom and volumes by 1.7% on average. Its competing phases and elements may have used any of our builds. Put on one zero, their energies agreed within 0.13 meV per atom in nine of ten, but about one magnetic run in fifty ended in another state."}, "notes": ["A learned potential took the relaxation's first steps, and DFT finished it. No distortion of lower symmetry was looked for, except any that an order of spins or orbitals brings, so the crystal may be unstable against one.", "The values with spin–orbit coupling rest on a further run, with no atom moved. All the others leave it out. In our tests on four compounds of Pb, formation energies lay 0.12 eV per atom below measured enthalpies on average without the coupling, and 0.03 below with it.", "The hull is built from a list of measured and predicted phases of these elements, in the same method. Most of those were relaxed by a learned potential and then loosely by DFT, which in a few left the potential's cell as it was.", "Without spin–orbit coupling, which lowers free atoms of Tl, Pb, Bi and Po, the cohesive energy is too high.", "A label such as Al1 counts that element's sites, in the structure's order.", "The formation energy is relative to rhombohedral Bi, fcc Al and trigonal Se.", "Our list of phases has no other structure of this formula, so none was compared.", "Without spin–orbit coupling, the gap in r²SCAN+rVV10 of a compound of Pb, Bi or Po can be far wider than the real one, as it is in PbTe and Bi₂Te₃.", "With spin–orbit coupling a gap in r²SCAN+rVV10 is usually too narrow, so it needn't be nearer the real one than the gap without."], "caution": "Some of these results are doubtful; see the notes after them.", "structure": {"origin_choice": 2, "cell": {"a": 7.793, "c": 12.445}, "sites": [["Bi", "4e", 0.25, 0.25, 0.1235], ["Al", "4c", 0.25, 0.75, 0.75], ["Al", "4d", 0.25, 0.75, 0], ["Se", "16k", 0.0785, 0.5893, 0.1253]], "relaxed_in": "r²SCAN+rVV10", "before_relaxation": {"source": "a calculated one from the Materials Project", "space_group": "P4/nnc", "origin_choice": 2, "cell": {"a": 7.91, "c": 12.497}, "sites": [["Bi", "4e", 0.25, 0.25, 0.124], ["Al", "4c", 0.25, 0.75, 0.75], ["Al", "4d", 0.25, 0.75, 0], ["Se", "16k", 0.0853, 0.5881, 0.1254]]}}, "values": {"formation_energy_eV_per_atom": -0.854, "energy_above_hull_meV_per_atom": 0, "cohesive_energy_eV_per_atom": 3.83, "band_gap_eV": 2.67, "gap_is_direct": false, "least_direct_gap_eV": 2.69, "density_g_per_cm3": 5.09, "volume_Å3_per_atom": 26.99, "magnetic_order": "none", "formation_energy_with_spin_orbit_eV_per_atom": -0.827, "band_gap_with_spin_orbit_eV": 1.8, "least_direct_gap_with_spin_orbit_eV": 1.86, "dimensions_of_bonding": 3, "is_polar": false, "nearest_neighbours_Å": {"Al–Se": 2.4, "Bi–Se": 2.96}, "neighbours": {"Bi": "4 Se at 2.96 Å and 1 Bi at 3.15 Å [BiSe₄, flat, with angles of 90 and 179°]", "Al1": "4 Se at 2.40 Å [AlSe₄ tetrahedron, angles 99 to 117°]", "Al2": "4 Se at 2.41 Å [AlSe₄ tetrahedron, angles 99 to 115°]", "Se": "2 Al at 2.40 and 2.41 Å (81° apart) and 1 Bi at 2.96 Å"}, "shortest_distances_of_other_pairs_Å": {"Al–Al": 3.11}, "lowest_mixture_of_other_formulas": [{"formula": "Al2Se3", "space_group": "Pnma", "share_of_atoms": 0.714, "formation_energy_eV_per_atom": -0.996, "structure_is_by_analogy": true}, {"formula": "Bi2Se3", "space_group": "R-3m", "share_of_atoms": 0.238, "formation_energy_eV_per_atom": -0.439, "structure_is_from": "the Materials Project"}, {"formula": "Bi", "share_of_atoms": 0.048}], "energy_above_that_mixture_meV_per_atom": -38}, "notes_on_the_results": {"notes": ["Through its 4 Se, Bi shares corners with 8 Al. Through its 4 Se, each Al shares edges with 2 Al, and corners with 4 Bi.", "The Al₂Se₃ in the mixture lies 5 meV per atom below a measured form, which is in space group Cc (COD 2310488).", "The relaxed crystal is itself among the listed phases, one from the Materials Project, and the Materials Project or the COD lists a sample in its space group.", "No moments survive from a start with parallel spins.", "The band gap is indirect, from a point near k = (0.16, 0.01, 0.44) to a point near k = (0.18, 0.18, 0). At their nearest, the two edges' k-points lie 0.27 Å⁻¹ apart. The least direct gap lies at a point near k = (0.26, 0.04, 0.36). Here k is in the reciprocal axes of the conventional cell.", "Its band edges weren't searched for again with spin–orbit coupling, so its gap with that may be too wide."]}, "run_times": {"relaxation_and_ground_state": ["r²SCAN+rVV10 single point, 2 runs (28 atoms): 12 s (75 k-points) and 14 s (18 k-points, spin-polarised) on 16 vCPUs (AMD EPYC).", "r²SCAN+rVV10 single point (28 atoms, 8 k-points): 12 s on 4 vCPUs (AMD EPYC).", "r²SCAN+rVV10 relaxation (28 atoms, 18 k-points, 7 steps): 18 s on 16 vCPUs (AMD EPYC).", "r²SCAN+rVV10 single point with band energies, 6 runs (28 atoms, 18 k-points): from 13 s (bands at 15 k-points) to 27 s (bands at 43 k-points) on 16 vCPUs (AMD EPYC), summing to 1.9 min.", "r²SCAN+rVV10+SOC single point with band energies (28 atoms, 8 k-points, bands at 13 k-points): 30 s on 16 vCPUs (AMD EPYC).", "Together these used 51 vCPU-minutes."]}}